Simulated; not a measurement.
{"formula": "Ba3Sb4", "space_group": "Fdd2", "property": "band gap under pressure", "method": {"name": "r²SCAN+rVV10, from cells of slightly less and more volume with the shape and atoms relaxed, at 0 K", "program": "dft", "known_error": "In our tests of r²SCAN on nine mostly stiff crystals without moments, the gap's dE/d ln V was on average 1.0 eV from the measured one and its dE/dP 7 meV per GPa, though a soft crystal's error per GPa can be many times that."}, "notes": ["The slopes leave out spin–orbit coupling, which can change them.", "The remaining notes are on the crystal's structure and ground state.", "Without spin–orbit coupling, a narrow gap in r²SCAN+rVV10 of a compound of Sb, Te, Hg or Tl can be too wide as well as too narrow."], "values": {"gap_slope_with_pressure_meV_per_GPa": -48.0, "gap_slope_with_log_volume_eV": 1.48, "least_direct_gap_slope_with_log_volume_eV": 1.71, "hydrostatic_bulk_modulus_GPa": 30.8}, "structure": {"cell": {"a": 16.561, "b": 20.052, "c": 6.666}, "sites": [["Ba", "8a", 0, 0, 0], ["Ba", "16b", 0.0033, 0.1664, 0.47], ["Sb", "16b", 0.0837, 0.3311, 0.4737], ["Sb", "16b", 0.0881, 0.496, 0.0035]], "relaxed_in": "r²SCAN+rVV10", "starting_structure": "a calculated one, made by putting other elements into a structure from the Materials Project or the Crystallography Open Database and relaxing it with the learned potential PET-OMat"}, "ground_state": {"method": "r²SCAN+rVV10", "program": "dft", "energy_above_hull_meV_per_atom": 0, "band_gap_eV": 0.57, "band_gap_with_spin_orbit_eV": 0.49, "magnetic_order": "none"}, "notes_on_the_results": {"notes": ["With 2% less and more volume (steps of 0.02 in ln V), and the shape and atoms relaxed, the pressure changes by +0.64 and −0.59 GPa, which is a bulk modulus of 30.8 GPa. Each 1% of volume changes a by 0.37%, b by 0.28% and c by 0.35%.", "The r²SCAN+rVV10 gap changes by −30 meV when squeezed and by +29 meV when stretched, so dE/d ln V is 1.48 eV and dE/dP is −48.0 meV per GPa.", "The least direct gap changes by −35 meV when squeezed and by +33 meV when stretched, so its dE/d ln V is 1.71 eV and its dE/dP is −55.6 meV per GPa."]}, "run_times": {"this_property": ["r²SCAN+rVV10 relaxation in a fixed cell, 6 runs (14 atoms, 81 k-points): from 10 s (1 step) to 56 s (4 steps) on 16 vCPUs, summing to 3.6 min.", "r²SCAN+rVV10 single point with band energies, 3 runs (14 atoms, bands at 38 k-points): from 28 s to 47 s (both of those: 48 k-points) on 16 vCPUs (Intel Xeon), summing to 1.7 min.", "Together these used 86 vCPU-minutes."]}}